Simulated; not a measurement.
{"material": "Ta₃Au on H-terminated diamond(110)", "family": "contacts to diamond", "design": {"semiconductor": "diamond", "face": "(110)", "contact": "Ta3Au", "termination": "H"}, "name": "Ta₃Au on H-terminated diamond(110)", "semiconductor": "diamond", "semiconductor_face": "(110)", "contact": "Ta3Au", "contact_structure": "relaxed from COD 1510309", "contact_space_group": "Pm-3n", "spin": "none, so any magnetic order is left out", "terminating_element": "H", "segregated_element": null, "method": "Periodic cells of alternating semiconductor and contact, each with two interfaces and its own orientation of the contact, which takes the strain. The learned potential PET-MAD chose each cell's endings and arrangement. Our DFT code then relaxed all but the semiconductor's middle in r²SCAN (PAW, 480 eV). A barrier joins r²SCAN's Fermi level to the bulk's HSE06 band edges through the electrostatic potential in that middle, with spin–orbit coupling in the valence edge. It and the interface energy are means of the cell's two interfaces. The interface energy is against the bulk semiconductor and the strained contact, whose strain energy is the learned potential's, at the chemical potentials given, which are in the middle of any range that is left free, and against the pure element for any added atoms. That with no reservoir has each cell at the potentials that favour it least, of those that the two crystals allow. A relaxation has settled once its forces are under 0.12 eV/Å and the next step promises under 0.03 eV, or once they are under 0.35 eV/Å and two steps have gained under 0.03 eV.", "check_against_measurements": {"summary": "This method failed its comparison with measurements on such contacts. Against published hole barriers of 38 contacts on bare or terminated diamond, it was 0.62 eV off (root mean square), and 0.31 eV too high on average. The difference between two contacts or terminations was 0.66 eV off, which ties with the 0.67 eV of predicting none. Compounds and interface energies are unchecked. That comparison came before terminated faces were made to keep their order, and a rerun of most of those cases was no better. The calculated gap is 5.30 eV, against a measured 5.47 (as quoted by Baumann and Nemanich, Journal of Applied Physics 83, 2072, 1998). So these values are this method's, and aren't known to be a real contact's.", "properties": {}}, "notes": ["every interface is clean and at 0 K; the search lets the outer 3 to 4 Å of each crystal mix, which for a reactive metal can take up most or all of the contact, as that may be only 11 Å thick", "the search is short and can miss the lowest arrangement, and the barriers have no image lowering or band bending", "the k-mesh is shifted to leave out the zone's centre, so states at a band's very edge aren't sampled; a negative barrier means that the Fermi level lies in the band, and its size is rough", "VASP supplied the band edges' small steps from the k-mesh to the true extrema, and the spin–orbit shift", "each face has one terminating atom for each of its outer atoms, and the search favoured arrangements that keep that layer on it under the contact"], "caution": "Some of these results are doubtful; see the notes after them.", "electron_barrier_eV": 4.86, "hole_barrier_eV": 0.44, "hse06_band_gap_eV": 5.3, "interface_energy_J_per_m2": 1.33, "interface_energy_with_no_reservoir_J_per_m2": 1.35, "values_are": "means over the cells", "cells_without_a_result": 0, "barrier_standard_error_eV": 0.08, "barrier_standard_error_is": "from the 0.14 eV by which such a contact's cells usually scatter", "chemical_potentials_against_the_elements_eV": {"C": 0.0, "Ta": -0.04, "Au": -0.12}, "cells": [{"contact_face": "(110)", "contact_strains_percent": [-3.3, -3.3], "area_angstrom2": 35.9, "formula": "C128H16Au8Ta18", "electron_barrier_eV": 4.81, "hole_barrier_eV": 0.49, "interface_energy_J_per_m2": 1.18, "k_mesh": [6, 4, 1], "largest_force_eV_per_angstrom": 0.215, "relaxation_settled": true, "thickest_mixed_layer_angstrom": 0.0, "contact_atoms": 26, "contact_atoms_over_3.6_angstrom_from_the_semiconductors": 26, "structure_from_the_learned_potential": {"lattice_angstrom": [[5.035, 0.0, 0.0], [0.0, 7.121, 0.0], [2.487, 0.066, 37.364]], "species": ["Ta", "Ta", "Ta", "Ta", "Ta", "Ta", "Au", "Au", "H", "H", "H", "H", "H", "H", "H", "H", "C", "C", "C", "C", "C", "C", "C", "C", "C", "C", "C", "C", "C", "C", "C", "C", "C", "C", "C", "C", "C", "C", "C", "C", "C", "C", "C", "C", "C", "C", "C", "C", "C", "C", "C", "C", "C", "C", "C", "C", "C", "C", "C", "C", "C", "C", "C", "C", "C", "C", "C", "C", "C", "C", "C", "C", "C", "C", "C", "C", "C", "C", "C", "C", "C", "C", "C", "C", "C", "C", "C", "C", "C", "C", "C", "C", "C", "C", "C", "C", "C", "C", "C", "C", "C", "C", "C", "C", "C", "C", "C", "C", "C", "C", "C", "C", "C", "C", "C", "C", "C", "C", "C", "C", "C", "C", "C", "C", "C", "C", "C", "C", "C", "C", "C", "C", "C", "C", "C", "C", "C", "C", "C", "C", "C", "C", "C", "C", "H", "H", "H", "H", "H", "H", "H", "H", "Au", "Au", "Ta", "Ta", "Ta", "Ta", "Ta", "Ta", "Au", "Au", "Ta", "Ta", "Ta", "Ta", "Ta", "Ta", "Au", "Au"], "cartesian_positions_angstrom": [[3.772, 2.212, -15.724], [1.254, 3.953, -15.726], [2.518, 6.64, -15.009], [0.001, 6.643, -15.006], [3.774, 4.095, -13.919], [1.255, 2.073, -13.918], [3.774, 1.268, -13.059], [1.256, 4.902, -13.056], [2.519, 6.805, -10.325], [3.782, 4.77, -10.331], [0.002, 3.249, -10.321], [2.521, 3.24, -10.322], [0.003, 6.8, -10.328], [1.267, 1.213, -10.329], [1.26, 4.768, -10.325], [3.781, 1.206, -10.317], [3.78, 5.36, -9.411], [2.518, 2.652, -9.402], [5.039, 6.21, -9.409], [1.262, 5.361, -9.405], [2.52, 6.21, -9.409], [0.002, 2.653, -9.405], [1.26, 1.801, -9.408], [3.778, 1.803, -9.4], [3.777, 4.45, -8.182], [1.258, 4.45, -8.18], [0.0, 3.566, -8.178], [2.517, 3.568, -8.176], [5.036, 7.123, -8.18], [1.259, 0.887, -8.181], [2.517, 7.122, -8.181], [3.776, 0.886, -8.178], [1.262, 1.779, -6.921], [2.516, 6.23, -6.92], [3.777, 5.339, -6.919], [0.004, 2.672, -6.919], [3.779, 1.78, -6.919], [5.035, 6.229, -6.923], [1.257, 5.336, -6.919], [2.519, 2.671, -6.922], [2.518, -0.005, -5.659], [5.038, 3.559, -5.66], [1.26, 0.89, -5.663], [3.778, 4.451, -5.66], [1.26, 4.452, -5.659], [2.518, 3.558, -5.664], [5.036, -0.005, -5.664], [3.777, 0.889, -5.661], [5.034, 2.67, -4.403], [2.516, 6.23, -4.401], [1.259, 5.343, -4.403], [2.516, 2.67, -4.406], [1.257, 1.782, -4.405], [3.775, 1.782, -4.405], [3.774, 5.344, -4.403], [5.035, 6.229, -4.405], [0.0, 0.0, -3.147], [3.777, 4.451, -3.147], [0.0, 3.561, -3.147], [3.777, 0.89, -3.147], [2.518, 0.0, -3.147], [1.259, 4.451, -3.147], [2.518, 3.561, -3.147], [1.259, 0.89, -3.147], [1.259, 1.78, -1.888], [0.0, 6.231, -1.888], [1.259, 5.341, -1.888], [0.0, 2.67, -1.888], [3.777, 1.78, -1.888], [2.518, 6.231, -1.888], [3.777, 5.341, -1.888], [2.518, 2.67, -1.888], [2.518, 3.561, -0.629], [1.259, 0.89, -0.629], [2.518, 0.0, -0.629], [1.259, 4.451, -0.629], [0.0, 3.561, -0.629], [3.777, 0.89, -0.629], [0.0, 0.0, -0.629], [3.777, 4.451, -0.629], [3.777, 5.341, 0.629], [2.518, 2.67, 0.629], [3.777, 1.78, 0.629], [2.518, 6.231, 0.629], [1.259, 5.341, 0.629], [0.0, 2.67, 0.629], [1.259, 1.78, 0.629], [0.0, 6.231, 0.629], [0.0, 0.0, 1.888], [3.777, 4.451, 1.888], [0.0, 3.561, 1.888], [3.777, 0.89, 1.888], [2.518, 0.0, 1.888], [1.259, 4.451, 1.888], [2.518, 3.561, 1.888], [1.259, 0.89, 1.888], [1.259, 1.78, 3.147], [0.0, 6.231, 3.147], [1.259, 5.341, 3.147], [0.0, 2.67, 3.147], [3.777, 1.78, 3.147], [2.518, 6.231, 3.147], [3.777, 5.341, 3.147], [2.518, 2.67, 3.147], [3.776, 4.45, 4.406], [1.257, 0.89, 4.406], [1.259, 4.45, 4.403], [3.776, 0.89, 4.404], [2.517, 0.003, 4.405], [-0.0, 3.562, 4.405], [2.518, 3.563, 4.404], [-0.002, 0.002, 4.403], [3.776, 5.34, 5.662], [2.518, 6.233, 5.662], [-0.002, 6.233, 5.66], [2.516, 2.673, 5.661], [-0.002, 2.674, 5.664], [1.258, 5.34, 5.66], [1.256, 1.781, 5.663], [3.775, 1.781, 5.66], [2.518, 3.562, 6.92], [2.518, 7.122, 6.92], [-0.002, 7.122, 6.918], [-0.004, 3.563, 6.92], [1.257, 4.452, 6.92], [1.258, 0.891, 6.922], [3.775, 0.895, 6.92], [3.775, 4.455, 6.921], [3.774, 1.789, 8.178], [1.257, 5.348, 8.179], [2.515, 2.672, 8.182], [1.255, 1.789, 8.178], [2.517, 6.23, 8.179], [-0.003, 2.673, 8.179], [3.775, 5.347, 8.181], [-0.002, 6.231, 8.179], [1.257, 4.432, 9.404], [1.258, 0.874, 9.406], [-0.002, 3.583, 9.409], [2.515, 0.025, 9.405], [3.775, 0.872, 9.4], [2.516, 3.584, 9.41], [-0.0, 0.025, 9.405], [3.775, 4.434, 9.409], [1.254, 5.032, 10.32], [1.257, 1.463, 10.327], [2.514, 6.563, 10.329], [3.773, 1.478, 10.312], [-0.005, 2.992, 10.328], [2.507, 2.993, 10.33], [-0.0, 6.553, 10.323], [3.773, 5.029, 10.326], [1.24, 4.965, 13.036], [3.757, 1.333, 13.038], [3.757, 4.166, 13.901], [1.239, 2.134, 13.904], [5.01, 6.71, 14.984], [2.493, 6.707, 14.988], [3.743, 2.283, 15.707], [1.226, 4.013, 15.709], [1.224, 1.413, 16.807], [3.744, 4.88, 16.807], [3.744, 0.522, 17.72], [1.226, 5.773, 17.72], [2.489, 3.146, 18.672], [5.007, 3.146, 18.675], [3.742, 5.778, 19.621], [1.224, 0.519, 19.622], [1.224, 4.88, 20.539], [3.741, 1.417, 20.543]]}, "structure_relaxed_in_r2scan": {"lattice_angstrom": [[5.035, 0.0, 0.0], [0.0, 7.121, 0.0], [2.484, 0.076, 37.322]], "species": ["Ta", "Ta", "Ta", "Ta", "Ta", "Ta", "Au", "Au", "H", "H", "H", "H", "H", "H", "H", "H", "C", "C", "C", "C", "C", "C", "C", "C", "C", "C", "C", "C", "C", "C", "C", "C", "C", "C", "C", "C", "C", "C", "C", "C", "C", "C", "C", "C", "C", "C", "C", "C", "C", "C", "C", "C", "C", "C", "C", "C", "C", "C", "C", "C", "C", "C", "C", "C", "C", "C", "C", "C", "C", "C", "C", "C", "C", "C", "C", "C", "C", "C", "C", "C", "C", "C", "C", "C", "C", "C", "C", "C", "C", "C", "C", "C", "C", "C", "C", "C", "C", "C", "C", "C", "C", "C", "C", "C", "C", "C", "C", "C", "C", "C", "C", "C", "C", "C", "C", "C", "C", "C", "C", "C", "C", "C", "C", "C", "C", "C", "C", "C", "C", "C", "C", "C", "C", "C", "C", "C", "C", "C", "C", "C", "C", "C", "C", "C", "H", "H", "H", "H", "H", "H", "H", "H", "Au", "Au", "Ta", "Ta", "Ta", "Ta", "Ta", "Ta", "Au", "Au", "Ta", "Ta", "Ta", "Ta", "Ta", "Ta", "Au", "Au"], "cartesian_positions_angstrom": [[3.778, 2.199, -15.77], [1.261, 3.937, -15.771], [2.519, 6.627, -14.96], [0.002, 6.628, -14.959], [3.777, 4.115, -13.939], [1.261, 2.021, -13.937], [3.778, 1.276, -13.065], [1.26, 4.846, -13.062], [2.514, 6.804, -10.342], [3.776, 4.767, -10.341], [0.001, 3.24, -10.335], [2.518, 3.238, -10.338], [0.012, 6.8, -10.343], [1.262, 1.203, -10.337], [1.261, 4.767, -10.336], [3.776, 1.209, -10.343], [3.777, 5.358, -9.421], [2.516, 2.652, -9.416], [5.038, 6.213, -9.421], [1.26, 5.361, -9.415], [2.518, 6.213, -9.424], [0.002, 2.648, -9.416], [1.26, 1.796, -9.418], [3.776, 1.798, -9.417], [3.777, 4.451, -8.188], [1.262, 4.45, -8.187], [0.003, 3.564, -8.189], [2.518, 3.565, -8.185], [5.037, 7.123, -8.189], [1.26, 0.887, -8.187], [2.521, 7.124, -8.191], [3.78, 0.887, -8.188], [1.262, 1.782, -6.926], [2.52, 6.238, -6.924], [3.778, 5.343, -6.926], [0.003, 2.673, -6.923], [3.778, 1.78, -6.927], [5.034, 6.235, -6.926], [1.259, 5.342, -6.925], [2.519, 2.672, -6.927], [2.519, 0.003, -5.662], [5.036, 3.562, -5.666], [1.26, 0.892, -5.669], [3.777, 4.455, -5.669], [1.258, 4.454, -5.665], [2.517, 3.562, -5.67], [5.035, 0.002, -5.668], [3.776, 0.892, -5.666], [5.034, 2.673, -4.407], [2.518, 6.233, -4.406], [1.261, 5.342, -4.406], [2.518, 2.671, -4.41], [1.258, 1.78, -4.406], [3.778, 1.78, -4.407], [3.777, 5.341, -4.406], [5.037, 6.233, -4.409], [0.0, 0.0, -3.147], [3.777, 4.451, -3.147], [0.0, 3.561, -3.147], [3.777, 0.89, -3.147], [2.518, 0.0, -3.147], [1.259, 4.451, -3.147], [2.518, 3.561, -3.147], [1.259, 0.89, -3.147], [1.259, 1.78, -1.888], [0.0, 6.231, -1.888], [1.259, 5.341, -1.888], [0.0, 2.67, -1.888], [3.777, 1.78, -1.888], [2.518, 6.231, -1.888], [3.777, 5.341, -1.888], [2.518, 2.67, -1.888], [2.518, 3.561, -0.629], [1.259, 0.89, -0.629], [2.518, 0.0, -0.629], [1.259, 4.451, -0.629], [0.0, 3.561, -0.629], [3.777, 0.89, -0.629], [0.0, 0.0, -0.629], [3.777, 4.451, -0.629], [3.777, 5.341, 0.629], [2.518, 2.67, 0.629], [3.777, 1.78, 0.629], [2.518, 6.231, 0.629], [1.259, 5.341, 0.629], [0.0, 2.67, 0.629], [1.259, 1.78, 0.629], [0.0, 6.231, 0.629], [0.0, 0.0, 1.888], [3.777, 4.451, 1.888], [0.0, 3.561, 1.888], [3.777, 0.89, 1.888], [2.518, 0.0, 1.888], [1.259, 4.451, 1.888], [2.518, 3.561, 1.888], [1.259, 0.89, 1.888], [1.259, 1.78, 3.147], [0.0, 6.231, 3.147], [1.259, 5.341, 3.147], [0.0, 2.67, 3.147], [3.777, 1.78, 3.147], [2.518, 6.231, 3.147], [3.777, 5.341, 3.147], [2.518, 2.67, 3.147], [3.775, 4.45, 4.41], [1.258, 0.89, 4.409], [1.26, 4.451, 4.403], [3.777, 0.891, 4.405], [2.518, 0.0, 4.407], [0.001, 3.56, 4.409], [2.516, 3.559, 4.408], [-0.002, 0.001, 4.406], [3.777, 5.34, 5.668], [2.518, 6.229, 5.666], [-0.002, 6.23, 5.661], [2.519, 2.669, 5.666], [0.001, 2.669, 5.669], [1.257, 5.339, 5.664], [1.26, 1.779, 5.67], [3.778, 1.779, 5.666], [2.516, 3.56, 6.924], [2.517, 7.12, 6.924], [-0.0, 7.118, 6.921], [0.0, 3.561, 6.924], [1.257, 4.452, 6.922], [1.259, 0.89, 6.927], [3.776, 0.89, 6.922], [3.777, 4.452, 6.925], [3.777, 1.781, 8.185], [1.257, 5.343, 8.184], [2.517, 2.665, 8.186], [1.258, 1.782, 8.186], [2.516, 6.228, 8.185], [0.0, 2.667, 8.184], [3.773, 5.342, 8.187], [-0.003, 6.225, 8.184], [1.256, 4.431, 9.412], [1.256, 0.87, 9.415], [-0.002, 3.579, 9.415], [2.514, 0.014, 9.422], [3.774, 0.866, 9.41], [2.516, 3.581, 9.415], [-0.002, 0.014, 9.418], [3.776, 4.433, 9.417], [1.255, 5.027, 10.333], [1.253, 1.458, 10.337], [2.516, 6.548, 10.344], [3.772, 1.467, 10.327], [0.0, 2.992, 10.337], [2.51, 2.992, 10.335], [-0.006, 6.545, 10.338], [3.773, 5.023, 10.338], [1.232, 4.936, 13.032], [3.75, 1.368, 13.03], [3.75, 4.195, 13.907], [1.233, 2.098, 13.911], [5.005, 6.707, 14.929], [2.488, 6.707, 14.93], [3.744, 2.276, 15.739], [1.227, 4.015, 15.74], [1.226, 1.381, 16.771], [3.744, 4.91, 16.769], [3.744, 0.504, 17.698], [1.227, 5.785, 17.698], [2.487, 3.144, 18.645], [5.004, 3.145, 18.647], [3.744, 5.786, 19.595], [1.227, 0.503, 19.596], [1.227, 4.908, 20.523], [3.745, 1.38, 20.524]]}}, {"contact_face": "(100)", "contact_strains_percent": [2.5, -3.3], "area_angstrom2": 53.8, "formula": "C168H24Au14Ta40", "electron_barrier_eV": 4.89, "hole_barrier_eV": 0.41, "interface_energy_J_per_m2": 1.41, "rough_electron_barriers_at_the_semiconductors_upper_and_lower_faces_from_the_field_in_its_middle_eV": [4.74, 5.03], "k_mesh": [4, 4, 1], "largest_force_eV_per_angstrom": 0.222, "relaxation_settled": true, "thickest_mixed_layer_angstrom": 0.0, "contact_atoms": 54, "contact_atoms_over_3.6_angstrom_from_the_semiconductors": 54, "structure_from_the_learned_potential": {"lattice_angstrom": [[0.0, 7.121, 0.0], [-7.553, 0.0, 0.0], [2.373, 1.697, 39.827]], "species": ["Au", "Au", "Ta", "Ta", "Ta", "Ta", "Ta", "Ta", "Ta", "Ta", "Ta", "Ta", "Au", "Au", "H", "H", "H", "H", "H", "H", "H", "H", "H", "H", "H", "H", "C", "C", "C", "C", "C", "C", "C", "C", "C", "C", "C", "C", "C", "C", "C", "C", "C", "C", "C", "C", "C", "C", "C", "C", "C", "C", "C", "C", "C", "C", "C", "C", "C", "C", "C", "C", "C", "C", "C", "C", "C", "C", "C", "C", "C", "C", "C", "C", "C", "C", "C", "C", "C", "C", "C", "C", "C", "C", "C", "C", "C", "C", "C", "C", "C", "C", "C", "C", "C", "C", "C", "C", "C", "C", "C", "C", "C", "C", "C", "C", "C", "C", "C", "C", "C", "C", "C", "C", "C", "C", "C", "C", "C", "C", "C", "C", "C", "C", "C", "C", "C", "C", "C", "C", "C", "C", "C", "C", "C", "C", "C", "C", "C", "C", "C", "C", "C", "C", "C", "C", "C", "C", "C", "C", "C", "C", "C", "C", "C", "C", "C", "C", "C", "C", "C", "C", "C", "C", "C", "C", "C", "C", "C", "C", "C", "C", "C", "C", "C", "C", "C", "C", "C", "C", "C", "C", "C", "C", "C", "C", "C", "C", "C", "C", "C", "C", "C", "C", "H", "H", "H", "H", "H", "H", "H", "H", "H", "H", "H", "H", "Au", "Au", "Ta", "Ta", "Ta", "Ta", "Ta", "Ta", "Ta", "Ta", "Ta", "Ta", "Au", "Au", "Ta", "Ta", "Ta", "Ta", "Au", "Au", "Ta", "Ta", "Ta", "Ta", "Ta", "Ta", "Ta", "Ta", "Au", "Au", "Ta", "Ta", "Ta", "Ta", "Au", "Au", "Ta", "Ta", "Ta", "Ta"], "cartesian_positions_angstrom": [[-1.137, 0.55, -13.488], [-4.913, 4.112, -13.489], [-5.885, 6.811, -13.402], [-2.106, 3.25, -13.397], [-0.152, 4.978, -13.398], [-3.929, 1.417, -13.4], [-3.017, 5.89, -11.916], [-6.798, 2.332, -11.918], [-2.077, 1.412, -10.999], [-5.857, 4.97, -10.999], [-0.195, 6.794, -11.005], [-3.976, 3.23, -11.012], [-1.139, 4.102, -10.822], [-4.917, 0.537, -10.83], [-5.036, 6.802, -7.817], [-3.78, 1.207, -7.813], [-7.554, 6.812, -7.81], [-2.516, 3.245, -7.813], [-1.262, 1.208, -7.814], [-5.028, 3.245, -7.814], [-1.264, 4.77, -7.817], [-2.512, 6.801, -7.812], [-6.3, 1.203, -7.809], [-6.288, 4.767, -7.816], [0.005, 3.24, -7.815], [-3.772, 4.764, -7.814], [-5.032, 6.212, -6.896], [-2.517, 6.214, -6.891], [-3.779, 1.799, -6.894], [0.002, 6.21, -6.894], [-6.298, 1.799, -6.892], [-7.555, 2.656, -6.893], [-6.291, 5.362, -6.896], [-5.037, 2.654, -6.893], [-1.259, 1.802, -6.893], [-2.522, 2.652, -6.895], [-1.26, 5.359, -6.897], [-3.774, 5.359, -6.895], [-3.776, 0.886, -5.668], [-1.255, 0.885, -5.67], [-6.293, 0.886, -5.665], [-6.295, 4.448, -5.666], [-5.034, 0.001, -5.669], [-5.035, 3.567, -5.668], [0.004, 0.001, -5.667], [-1.257, 4.449, -5.666], [-3.776, 4.45, -5.665], [-2.517, 3.564, -5.667], [-2.517, 0.002, -5.661], [-7.553, 3.563, -5.667], [-6.294, 1.781, -4.409], [-3.774, 1.779, -4.408], [-1.258, 1.777, -4.408], [-1.262, 5.34, -4.407], [-5.033, 2.674, -4.41], [-3.779, 5.342, -4.407], [-7.555, 6.232, -4.408], [-6.297, 5.338, -4.406], [-2.517, 2.672, -4.408], [-2.519, 6.233, -4.404], [-5.041, 6.235, -4.407], [-0.0, 2.673, -4.409], [0.0, 0.0, -3.147], [-1.259, 4.451, -3.147], [0.0, 3.561, -3.147], [-1.259, 0.89, -3.147], [-5.036, 0.0, -3.147], [-6.294, 4.451, -3.147], [-5.036, 3.561, -3.147], [-6.294, 0.89, -3.147], [-2.518, 0.0, -3.147], [-3.777, 4.451, -3.147], [-2.518, 3.561, -3.147], [-3.777, 0.89, -3.147], [-6.294, 1.78, -1.888], [0.0, 6.231, -1.888], [-6.294, 5.341, -1.888], [0.0, 2.67, -1.888], [-3.777, 1.78, -1.888], [-5.036, 6.231, -1.888], [-3.777, 5.341, -1.888], [-5.036, 2.67, -1.888], [-1.259, 1.78, -1.888], [-2.518, 6.231, -1.888], [-1.259, 5.341, -1.888], [-2.518, 2.67, -1.888], [-5.036, 3.561, -0.629], [-6.294, 0.89, -0.629], [-5.036, 0.0, -0.629], [-6.294, 4.451, -0.629], [-2.518, 3.561, -0.629], [-3.777, 0.89, -0.629], [-2.518, 0.0, -0.629], [-3.777, 4.451, -0.629], [0.0, 3.561, -0.629], [-1.259, 0.89, -0.629], [0.0, 0.0, -0.629], [-1.259, 4.451, -0.629], [-3.777, 5.341, 0.629], [-5.036, 2.67, 0.629], [-3.777, 1.78, 0.629], [-5.036, 6.231, 0.629], [-1.259, 5.341, 0.629], [-2.518, 2.67, 0.629], [-1.259, 1.78, 0.629], [-2.518, 6.231, 0.629], [-6.294, 5.341, 0.629], [-7.553, 2.67, 0.629], [-6.294, 1.78, 0.629], [-7.553, 6.231, 0.629], [-2.518, 0.0, 1.888], [-3.777, 4.451, 1.888], [-2.518, 3.561, 1.888], [-3.777, 0.89, 1.888], [0.0, 0.0, 1.888], [-1.259, 4.451, 1.888], [0.0, 3.561, 1.888], [-1.259, 0.89, 1.888], [-5.036, 0.0, 1.888], [-6.294, 4.451, 1.888], [-5.036, 3.561, 1.888], [-6.294, 0.89, 1.888], [-1.259, 1.78, 3.147], [-2.518, 6.231, 3.147], [-1.259, 5.341, 3.147], [-2.518, 2.67, 3.147], [-6.294, 1.78, 3.147], [-7.553, 6.231, 3.147], [-6.294, 5.341, 3.147], [-7.553, 2.67, 3.147], [-3.777, 1.78, 3.147], [-5.036, 6.231, 3.147], [-3.777, 5.341, 3.147], [-5.036, 2.67, 3.147], [-7.554, 3.56, 4.407], [-7.553, -0.001, 4.406], [-2.518, 3.562, 4.404], [-5.036, -0.001, 4.405], [-6.294, 0.889, 4.407], [-2.517, -0.002, 4.404], [-3.776, 0.889, 4.407], [-1.259, 0.891, 4.404], [-5.035, 3.56, 4.402], [-6.294, 4.45, 4.404], [-3.778, 4.451, 4.403], [-1.259, 4.45, 4.404], [-6.294, 1.782, 5.661], [-1.26, 1.782, 5.659], [-3.779, 1.78, 5.664], [0.001, 2.671, 5.662], [-5.034, 6.232, 5.664], [-2.514, 6.232, 5.661], [-5.037, 2.674, 5.658], [-7.551, 6.232, 5.662], [-3.774, 5.342, 5.658], [-2.52, 2.673, 5.661], [-6.294, 5.342, 5.659], [-1.256, 5.341, 5.659], [-1.258, 0.891, 6.912], [-3.777, 4.452, 6.915], [-6.294, 4.452, 6.916], [-6.291, 0.893, 6.916], [-3.777, 0.892, 6.918], [-5.036, 3.56, 6.916], [-7.554, 3.562, 6.915], [-2.519, 0.001, 6.914], [-5.034, 7.122, 6.918], [-2.519, 3.562, 6.916], [-1.259, 4.45, 6.913], [-7.552, 7.122, 6.916], [-5.031, 2.67, 8.175], [-7.552, 6.23, 8.174], [-7.55, 2.671, 8.174], [-6.294, 5.347, 8.177], [-3.778, 5.347, 8.175], [-6.292, 1.788, 8.175], [-1.256, 1.785, 8.171], [-2.514, 2.671, 8.176], [-5.036, 6.231, 8.175], [-2.514, 6.23, 8.175], [-3.773, 1.787, 8.174], [-1.256, 5.344, 8.171], [-7.552, 0.024, 9.401], [-5.031, 3.582, 9.402], [-3.773, 4.434, 9.404], [-5.035, 0.022, 9.401], [-6.288, 4.434, 9.405], [-6.292, 0.874, 9.403], [-2.517, 0.022, 9.401], [-1.256, 4.434, 9.401], [-7.548, 3.588, 9.397], [-2.515, 3.582, 9.403], [-3.776, 0.874, 9.403], [-1.261, 0.876, 9.404], [-7.542, 6.554, 10.319], [-3.78, 5.044, 10.311], [-5.039, 2.985, 10.316], [-5.033, 6.558, 10.324], [-1.259, 1.48, 10.315], [-1.257, 5.037, 10.316], [-6.285, 5.038, 10.318], [-6.297, 1.477, 10.317], [-2.52, 2.992, 10.325], [-7.55, 2.998, 10.319], [-2.51, 6.552, 10.322], [-3.769, 1.475, 10.317], [-6.322, 5.781, 13.416], [-2.544, 2.221, 13.418], [-1.599, 4.916, 13.598], [-5.377, 1.356, 13.6], [-7.266, 3.087, 13.604], [-3.488, 6.648, 13.606], [-0.65, 0.445, 14.515], [-4.428, 4.007, 14.516], [-5.337, 6.658, 15.993], [-3.511, 1.37, 15.999], [-1.56, 3.097, 15.996], [-7.289, 4.931, 16.001], [-2.544, 5.784, 16.089], [-6.32, 2.224, 16.09], [-0.655, 0.447, 17.229], [-4.432, 4.008, 17.229], [-5.336, 1.371, 18.621], [-1.56, 4.932, 18.622], [-6.312, 5.798, 18.592], [-2.536, 2.237, 18.592], [-7.284, 3.092, 18.621], [-3.507, 6.652, 18.62], [-0.652, 0.456, 19.875], [-4.428, 4.016, 19.875], [-5.337, 6.663, 21.212], [-1.56, 3.102, 21.211], [-3.502, 1.383, 21.212], [-7.279, 4.944, 21.213], [-6.315, 2.236, 21.213], [-2.538, 5.797, 21.213], [-0.652, 0.459, 22.547], [-4.429, 4.02, 22.547], [-5.338, 1.38, 23.804], [-1.561, 4.94, 23.804], [-6.314, 5.805, 23.834], [-2.537, 2.244, 23.832], [-7.285, 3.101, 23.803], [-3.508, 6.661, 23.801], [-0.65, 0.465, 25.194], [-4.426, 4.026, 25.194]]}, "structure_relaxed_in_r2scan": {"lattice_angstrom": [[0.0, 7.121, 0.0], [-7.553, 0.0, 0.0], [2.375, 1.702, 39.791]], "species": ["Au", "Au", "Ta", "Ta", "Ta", "Ta", "Ta", "Ta", "Ta", "Ta", "Ta", "Ta", "Au", "Au", "H", "H", "H", "H", "H", "H", "H", "H", "H", "H", "H", "H", "C", "C", "C", "C", "C", "C", "C", "C", "C", "C", "C", "C", "C", "C", "C", "C", "C", "C", "C", "C", "C", "C", "C", "C", "C", "C", "C", "C", "C", "C", "C", "C", "C", "C", "C", "C", "C", "C", "C", "C", "C", "C", "C", "C", "C", "C", "C", "C", "C", "C", "C", "C", "C", "C", "C", "C", "C", "C", "C", "C", "C", "C", "C", "C", "C", "C", "C", "C", "C", "C", "C", "C", "C", "C", "C", "C", "C", "C", "C", "C", "C", "C", "C", "C", "C", "C", "C", "C", "C", "C", "C", "C", "C", "C", "C", "C", "C", "C", "C", "C", "C", "C", "C", "C", "C", "C", "C", "C", "C", "C", "C", "C", "C", "C", "C", "C", "C", "C", "C", "C", "C", "C", "C", "C", "C", "C", "C", "C", "C", "C", "C", "C", "C", "C", "C", "C", "C", "C", "C", "C", "C", "C", "C", "C", "C", "C", "C", "C", "C", "C", "C", "C", "C", "C", "C", "C", "C", "C", "C", "C", "C", "C", "C", "C", "C", "C", "C", "C", "H", "H", "H", "H", "H", "H", "H", "H", "H", "H", "H", "H", "Au", "Au", "Ta", "Ta", "Ta", "Ta", "Ta", "Ta", "Ta", "Ta", "Ta", "Ta", "Au", "Au", "Ta", "Ta", "Ta", "Ta", "Au", "Au", "Ta", "Ta", "Ta", "Ta", "Ta", "Ta", "Ta", "Ta", "Au", "Au", "Ta", "Ta", "Ta", "Ta", "Au", "Au", "Ta", "Ta", "Ta", "Ta"], "cartesian_positions_angstrom": [[-1.137, 0.535, -13.47], [-4.912, 4.096, -13.471], [-5.9, 6.79, -13.394], [-2.122, 3.229, -13.389], [-0.15, 4.961, -13.389], [-3.927, 1.4, -13.393], [-3.021, 5.873, -11.898], [-6.803, 2.316, -11.899], [-2.094, 1.409, -11.0], [-5.873, 4.968, -11.003], [-0.176, 6.782, -11.002], [-3.956, 3.218, -11.003], [-1.136, 4.094, -10.791], [-4.912, 0.532, -10.799], [-5.037, 6.812, -7.815], [-3.78, 1.207, -7.817], [-7.546, 6.798, -7.817], [-2.514, 3.239, -7.818], [-1.256, 1.213, -7.824], [-5.029, 3.236, -7.822], [-1.257, 4.763, -7.818], [-2.522, 6.79, -7.82], [-6.291, 1.211, -7.82], [-6.295, 4.769, -7.81], [0.003, 3.246, -7.82], [-3.775, 4.775, -7.817], [-5.036, 6.218, -6.899], [-2.514, 6.206, -6.897], [-3.778, 1.799, -6.898], [-0.002, 6.21, -6.892], [-6.297, 1.8, -6.9], [-7.552, 2.656, -6.901], [-6.293, 5.364, -6.89], [-5.035, 2.65, -6.898], [-1.254, 1.8, -6.898], [-2.517, 2.648, -6.898], [-1.257, 5.351, -6.896], [-3.779, 5.364, -6.897], [-3.774, 0.888, -5.669], [-1.258, 0.886, -5.668], [-6.298, 0.887, -5.67], [-6.294, 4.446, -5.67], [-5.036, 0.009, -5.668], [-5.034, 3.565, -5.67], [-0.001, 0.004, -5.669], [-1.257, 4.443, -5.666], [-3.778, 4.448, -5.673], [-2.52, 3.563, -5.669], [-2.516, 0.004, -5.67], [-7.551, 3.563, -5.666], [-6.297, 1.781, -4.408], [-3.777, 1.78, -4.406], [-1.262, 1.781, -4.405], [-1.256, 5.339, -4.406], [-5.037, 2.671, -4.407], [-3.773, 5.34, -4.407], [-7.55, 6.232, -4.407], [-6.29, 5.338, -4.406], [-2.518, 2.672, -4.404], [-2.514, 6.233, -4.407], [-5.032, 6.234, -4.407], [-0.004, 2.67, -4.404], [0.0, 0.0, -3.147], [-1.259, 4.451, -3.147], [0.0, 3.561, -3.147], [-1.259, 0.89, -3.147], [-5.036, 0.0, -3.147], [-6.294, 4.451, -3.147], [-5.036, 3.561, -3.147], [-6.294, 0.89, -3.147], [-2.518, 0.0, -3.147], [-3.777, 4.451, -3.147], [-2.518, 3.561, -3.147], [-3.777, 0.89, -3.147], [-6.294, 1.78, -1.888], [0.0, 6.231, -1.888], [-6.294, 5.341, -1.888], [0.0, 2.67, -1.888], [-3.777, 1.78, -1.888], [-5.036, 6.231, -1.888], [-3.777, 5.341, -1.888], [-5.036, 2.67, -1.888], [-1.259, 1.78, -1.888], [-2.518, 6.231, -1.888], [-1.259, 5.341, -1.888], [-2.518, 2.67, -1.888], [-5.036, 3.561, -0.629], [-6.294, 0.89, -0.629], [-5.036, 0.0, -0.629], [-6.294, 4.451, -0.629], [-2.518, 3.561, -0.629], [-3.777, 0.89, -0.629], [-2.518, 0.0, -0.629], [-3.777, 4.451, -0.629], [0.0, 3.561, -0.629], [-1.259, 0.89, -0.629], [0.0, 0.0, -0.629], [-1.259, 4.451, -0.629], [-3.777, 5.341, 0.629], [-5.036, 2.67, 0.629], [-3.777, 1.78, 0.629], [-5.036, 6.231, 0.629], [-1.259, 5.341, 0.629], [-2.518, 2.67, 0.629], [-1.259, 1.78, 0.629], [-2.518, 6.231, 0.629], [-6.294, 5.341, 0.629], [-7.553, 2.67, 0.629], [-6.294, 1.78, 0.629], [-7.553, 6.231, 0.629], [-2.518, 0.0, 1.888], [-3.777, 4.451, 1.888], [-2.518, 3.561, 1.888], [-3.777, 0.89, 1.888], [0.0, 0.0, 1.888], [-1.259, 4.451, 1.888], [0.0, 3.561, 1.888], [-1.259, 0.89, 1.888], [-5.036, 0.0, 1.888], [-6.294, 4.451, 1.888], [-5.036, 3.561, 1.888], [-6.294, 0.89, 1.888], [-1.259, 1.78, 3.147], [-2.518, 6.231, 3.147], [-1.259, 5.341, 3.147], [-2.518, 2.67, 3.147], [-6.294, 1.78, 3.147], [-7.553, 6.231, 3.147], [-6.294, 5.341, 3.147], [-7.553, 2.67, 3.147], [-3.777, 1.78, 3.147], [-5.036, 6.231, 3.147], [-3.777, 5.341, 3.147], [-5.036, 2.67, 3.147], [-7.553, 3.559, 4.406], [-7.555, -0.002, 4.408], [-2.514, 3.557, 4.406], [-5.036, -0.002, 4.406], [-6.295, 0.887, 4.406], [-2.516, -0.003, 4.406], [-3.776, 0.888, 4.407], [-1.259, 0.889, 4.407], [-5.034, 3.559, 4.406], [-6.293, 4.45, 4.407], [-3.774, 4.449, 4.407], [-1.257, 4.451, 4.404], [-6.3, 1.779, 5.667], [-1.263, 1.78, 5.668], [-3.781, 1.778, 5.667], [-0.004, 2.671, 5.666], [-5.033, 6.232, 5.666], [-2.513, 6.23, 5.665], [-5.039, 2.67, 5.666], [-7.552, 6.228, 5.667], [-3.774, 5.342, 5.667], [-2.522, 2.671, 5.667], [-6.292, 5.34, 5.669], [-1.257, 5.337, 5.666], [-1.255, 0.892, 6.928], [-3.777, 4.45, 6.926], [-6.296, 4.45, 6.928], [-6.292, 0.889, 6.927], [-3.774, 0.89, 6.926], [-5.037, 3.558, 6.927], [-7.555, 3.56, 6.927], [-2.515, -0.001, 6.926], [-5.033, 7.12, 6.927], [-2.517, 3.559, 6.927], [-1.259, 4.45, 6.926], [-7.552, 7.117, 6.93], [-5.033, 2.663, 8.189], [-7.557, 6.224, 8.193], [-7.55, 2.665, 8.188], [-6.299, 5.343, 8.187], [-3.783, 5.343, 8.191], [-6.292, 1.783, 8.189], [-1.256, 1.782, 8.191], [-2.515, 2.667, 8.188], [-5.042, 6.226, 8.187], [-2.52, 6.226, 8.191], [-3.774, 1.781, 8.187], [-1.262, 5.342, 8.187], [-7.557, 0.016, 9.423], [-5.033, 3.577, 9.416], [-3.775, 4.429, 9.417], [-5.04, 0.019, 9.413], [-6.291, 4.431, 9.416], [-6.299, 0.87, 9.414], [-2.517, 0.019, 9.418], [-1.256, 4.432, 9.418], [-7.552, 3.579, 9.417], [-2.514, 3.577, 9.42], [-3.778, 0.87, 9.415], [-1.26, 0.875, 9.423], [-7.547, 6.546, 10.341], [-3.784, 5.012, 10.339], [-5.04, 2.99, 10.338], [-5.044, 6.549, 10.332], [-1.255, 1.462, 10.343], [-1.249, 5.024, 10.341], [-6.292, 5.019, 10.336], [-6.3, 1.466, 10.333], [-2.513, 2.988, 10.34], [-7.554, 2.984, 10.338], [-2.512, 6.544, 10.337], [-3.775, 1.463, 10.332], [-6.318, 5.793, 13.383], [-2.541, 2.235, 13.381], [-1.577, 4.92, 13.587], [-5.357, 1.358, 13.588], [-7.274, 3.105, 13.594], [-3.496, 6.666, 13.594], [-0.652, 0.453, 14.488], [-4.428, 4.013, 14.487], [-5.329, 6.661, 15.98], [-3.524, 1.368, 15.982], [-1.552, 3.1, 15.979], [-7.301, 4.929, 15.983], [-2.54, 5.791, 16.061], [-6.316, 2.231, 16.061], [-0.652, 0.453, 17.255], [-4.429, 4.014, 17.255], [-5.362, 1.367, 18.587], [-1.586, 4.927, 18.586], [-6.314, 5.797, 18.601], [-2.537, 2.236, 18.599], [-7.264, 3.103, 18.585], [-3.487, 6.664, 18.585], [-0.65, 0.455, 19.883], [-4.425, 4.015, 19.883], [-5.346, 6.657, 21.192], [-1.569, 3.096, 21.19], [-3.505, 1.373, 21.191], [-7.282, 4.934, 21.192], [-6.314, 2.234, 21.192], [-2.537, 5.795, 21.191], [-0.649, 0.454, 22.499], [-4.427, 4.017, 22.499], [-5.364, 1.367, 23.798], [-1.587, 4.927, 23.797], [-6.315, 5.796, 23.785], [-2.537, 2.235, 23.78], [-7.265, 3.104, 23.796], [-3.489, 6.664, 23.795], [-0.65, 0.457, 25.126], [-4.424, 4.015, 25.126]]}}, {"contact_face": "(100)", "contact_strains_percent": [2.5, -3.3], "area_angstrom2": 53.8, "formula": "C168H24Au14Ta40", "electron_barrier_eV": 4.88, "hole_barrier_eV": 0.42, "interface_energy_J_per_m2": 1.39, "k_mesh": [6, 4, 1], "largest_force_eV_per_angstrom": 0.277, "relaxation_settled": true, "thickest_mixed_layer_angstrom": 0.0, "contact_atoms": 54, "contact_atoms_over_3.6_angstrom_from_the_semiconductors": 54, "structure_from_the_learned_potential": {"lattice_angstrom": [[5.035, 0.0, 0.0], [0.0, 10.682, 0.0], [1.1, -3.602, 40.132]], "species": ["Au", "Au", "Ta", "Ta", "Ta", "Ta", "Ta", "Ta", "Ta", "Ta", "Ta", "Ta", "Au", "Au", "H", "H", "H", "H", "H", "H", "H", "H", "H", "H", "H", "H", "C", "C", "C", "C", "C", "C", "C", "C", "C", "C", "C", "C", "C", "C", "C", "C", "C", "C", "C", "C", "C", "C", "C", "C", "C", "C", "C", "C", "C", "C", "C", "C", "C", "C", "C", "C", "C", "C", "C", "C", "C", "C", "C", "C", "C", "C", "C", "C", "C", "C", "C", "C", "C", "C", "C", "C", "C", "C", "C", "C", "C", "C", "C", "C", "C", "C", "C", "C", "C", "C", "C", "C", "C", "C", "C", "C", "C", "C", "C", "C", "C", "C", "C", "C", "C", "C", "C", "C", "C", "C", "C", "C", "C", "C", "C", "C", "C", "C", "C", "C", "C", "C", "C", "C", "C", "C", "C", "C", "C", "C", "C", "C", "C", "C", "C", "C", "C", "C", "C", "C", "C", "C", "C", "C", "C", "C", "C", "C", "C", "C", "C", "C", "C", "C", "C", "C", "C", "C", "C", "C", "C", "C", "C", "C", "C", "C", "C", "C", "C", "C", "C", "C", "C", "C", "C", "C", "C", "C", "C", "C", "C", "C", "C", "C", "C", "C", "C", "C", "H", "H", "H", "H", "H", "H", "H", "H", "H", "H", "H", "H", "Au", "Au", "Ta", "Ta", "Ta", "Ta", "Ta", "Ta", "Ta", "Ta", "Ta", "Ta", "Au", "Au", "Ta", "Ta", "Ta", "Ta", "Au", "Au", "Ta", "Ta", "Ta", "Ta", "Ta", "Ta", "Ta", "Ta", "Au", "Au", "Ta", "Ta", "Ta", "Ta", "Au", "Au", "Ta", "Ta", "Ta", "Ta"], "cartesian_positions_angstrom": [[3.22, 7.599, -14.913], [3.218, 2.258, -14.903], [4.476, 4.928, -14.828], [4.474, 10.274, -14.83], [1.973, 10.272, -14.828], [1.975, 4.931, -14.831], [0.704, 2.264, -13.333], [0.705, 7.606, -13.335], [3.211, 8.911, -12.439], [3.22, 6.301, -12.438], [3.217, 3.57, -12.427], [3.216, 0.959, -12.423], [0.704, 4.939, -12.257], [0.696, 10.274, -12.257], [5.043, 10.112, -9.082], [1.264, 5.021, -9.076], [3.789, 5.026, -9.06], [3.782, 8.576, -9.074], [5.037, 6.546, -9.077], [3.776, 1.461, -9.07], [2.518, 6.551, -9.074], [2.518, 2.986, -9.073], [1.264, 8.589, -9.068], [2.512, 10.114, -9.068], [1.264, 1.468, -9.067], [5.036, 2.98, -9.064], [1.261, 4.434, -8.153], [3.78, 7.988, -8.151], [3.78, 4.429, -8.143], [5.039, 0.017, -8.159], [5.039, 7.138, -8.158], [2.52, 3.577, -8.151], [1.26, 7.993, -8.153], [3.78, 0.869, -8.148], [2.518, 7.142, -8.153], [1.259, 0.874, -8.151], [5.038, 3.575, -8.148], [2.518, 0.024, -8.148], [3.777, 8.905, -6.925], [5.034, 6.233, -6.924], [1.259, 5.349, -6.923], [2.52, 2.67, -6.918], [2.521, 6.229, -6.924], [3.778, 5.345, -6.921], [3.776, 1.783, -6.921], [1.263, 1.784, -6.921], [5.035, 9.79, -6.928], [5.036, 2.665, -6.918], [1.26, 8.908, -6.928], [2.519, 9.79, -6.922], [3.776, 8.012, -5.666], [2.517, 3.561, -5.658], [5.035, 7.12, -5.661], [1.258, 4.453, -5.665], [3.776, 4.451, -5.662], [3.779, 0.889, -5.662], [2.518, 0.0, -5.662], [5.036, 3.56, -5.66], [1.26, 0.892, -5.663], [2.516, 7.122, -5.665], [1.258, 8.015, -5.669], [5.038, -0.003, -5.664], [2.518, 2.67, -4.403], [5.035, 2.669, -4.403], [5.036, 6.23, -4.404], [2.518, 9.792, -4.405], [3.776, 8.899, -4.406], [3.776, 5.34, -4.404], [5.035, 9.791, -4.404], [3.776, 1.779, -4.404], [1.259, 1.78, -4.404], [1.259, 8.899, -4.406], [1.259, 5.339, -4.405], [2.517, 6.231, -4.406], [0.0, 7.121, -3.147], [3.777, 4.451, -3.147], [0.0, 0.0, -3.147], [3.777, 8.011, -3.147], [0.0, 3.561, -3.147], [3.777, 0.89, -3.147], [2.518, 7.121, -3.147], [1.259, 4.451, -3.147], [2.518, 0.0, -3.147], [1.259, 8.011, -3.147], [2.518, 3.561, -3.147], [1.259, 0.89, -3.147], [1.259, 8.902, -1.888], [0.0, 6.231, -1.888], [1.259, 1.78, -1.888], [0.0, 9.792, -1.888], [1.259, 5.341, -1.888], [0.0, 2.67, -1.888], [3.777, 8.902, -1.888], [2.518, 6.231, -1.888], [3.777, 1.78, -1.888], [2.518, 9.792, -1.888], [3.777, 5.341, -1.888], [2.518, 2.67, -1.888], [2.518, 0.0, -0.629], [1.259, 8.011, -0.629], [2.518, 3.561, -0.629], [1.259, 0.89, -0.629], [2.518, 7.121, -0.629], [1.259, 4.451, -0.629], [0.0, 0.0, -0.629], [3.777, 8.011, -0.629], [0.0, 3.561, -0.629], [3.777, 0.89, -0.629], [0.0, 7.121, -0.629], [3.777, 4.451, -0.629], [3.777, 1.78, 0.629], [2.518, 9.792, 0.629], [3.777, 5.341, 0.629], [2.518, 2.67, 0.629], [3.777, 8.902, 0.629], [2.518, 6.231, 0.629], [1.259, 1.78, 0.629], [0.0, 9.792, 0.629], [1.259, 5.341, 0.629], [0.0, 2.67, 0.629], [1.259, 8.902, 0.629], [0.0, 6.231, 0.629], [0.0, 3.561, 1.888], [3.777, 0.89, 1.888], [0.0, 7.121, 1.888], [3.777, 4.451, 1.888], [0.0, 0.0, 1.888], [3.777, 8.011, 1.888], [2.518, 3.561, 1.888], [1.259, 0.89, 1.888], [2.518, 7.121, 1.888], [1.259, 4.451, 1.888], [2.518, 0.0, 1.888], [1.259, 8.011, 1.888], [1.259, 5.341, 3.147], [0.0, 2.67, 3.147], [1.259, 8.902, 3.147], [0.0, 6.231, 3.147], [1.259, 1.78, 3.147], [0.0, 9.792, 3.147], [3.777, 5.341, 3.147], [2.518, 2.67, 3.147], [3.777, 8.902, 3.147], [2.518, 6.231, 3.147], [3.777, 1.78, 3.147], [2.518, 9.792, 3.147], [2.52, 7.121, 4.405], [0.004, 7.121, 4.406], [2.52, -0.0, 4.405], [1.262, 8.013, 4.404], [2.519, 3.559, 4.403], [1.26, 4.452, 4.404], [3.779, 8.01, 4.404], [3.779, 0.887, 4.402], [3.778, 4.45, 4.402], [5.038, -0.002, 4.405], [1.261, 0.888, 4.404], [5.036, 3.56, 4.405], [3.775, 8.899, 5.662], [1.26, 8.901, 5.662], [2.52, 6.23, 5.664], [2.518, 9.791, 5.659], [5.038, 6.228, 5.661], [3.781, 1.779, 5.658], [3.779, 5.339, 5.659], [1.261, 5.339, 5.664], [5.039, 2.669, 5.66], [-0.001, 9.79, 5.663], [1.263, 1.78, 5.66], [2.522, 2.668, 5.659], [3.78, 8.008, 6.922], [1.259, 8.008, 6.918], [2.52, 7.128, 6.92], [5.038, 0.006, 6.917], [3.779, 0.887, 6.918], [0.001, 7.124, 6.919], [1.263, 4.445, 6.918], [2.519, 0.004, 6.917], [3.778, 4.449, 6.92], [2.522, 3.564, 6.914], [1.261, 0.889, 6.92], [5.038, 3.564, 6.919], [3.78, 1.804, 8.141], [1.262, 8.923, 8.146], [3.779, 5.362, 8.146], [2.522, 6.211, 8.146], [3.775, 8.924, 8.148], [1.26, 5.361, 8.142], [2.52, 9.778, 8.149], [0.0, 9.777, 8.146], [5.034, 6.211, 8.145], [5.039, 2.652, 8.147], [2.523, 2.654, 8.143], [1.263, 1.802, 8.149], [1.271, 8.329, 9.062], [3.776, 4.768, 9.066], [2.528, 10.374, 9.065], [3.769, 1.207, 9.056], [1.255, 4.767, 9.058], [0.01, 10.365, 9.068], [3.775, 8.329, 9.066], [2.531, 3.251, 9.058], [5.032, 3.245, 9.067], [2.518, 6.798, 9.07], [5.03, 6.805, 9.063], [1.262, 1.214, 9.072], [1.808, 1.306, 12.295], [1.814, 6.651, 12.296], [4.326, 2.68, 12.465], [4.331, 5.287, 12.47], [4.332, 8.019, 12.477], [4.327, 10.629, 12.482], [1.814, 9.32, 13.371], [1.813, 3.979, 13.373], [0.55, 6.65, 14.868], [3.08, 1.31, 14.871], [0.548, 1.312, 14.869], [3.082, 6.649, 14.874], [4.329, 3.976, 14.949], [4.33, 9.317, 14.957], [1.811, 9.324, 16.111], [1.811, 3.983, 16.11], [4.324, 10.654, 17.494], [4.324, 5.313, 17.489], [1.806, 6.654, 17.467], [1.807, 1.313, 17.467], [4.324, 7.995, 17.498], [4.324, 2.654, 17.494], [1.804, 9.324, 18.734], [1.804, 3.983, 18.733], [0.549, 6.658, 20.085], [0.549, 1.317, 20.084], [3.072, 6.66, 20.088], [3.072, 1.319, 20.089], [4.322, 9.329, 20.09], [4.322, 3.988, 20.086], [1.804, 9.34, 21.437], [1.804, 4.0, 21.436], [4.32, 10.667, 22.683], [4.32, 5.326, 22.677], [1.802, 6.67, 22.707], [1.802, 1.329, 22.707], [4.32, 8.008, 22.685], [4.32, 2.667, 22.68], [1.8, 9.341, 24.061], [1.801, 4.0, 24.059]]}, "structure_relaxed_in_r2scan": {"lattice_angstrom": [[5.035, 0.0, 0.0], [0.0, 10.682, 0.0], [1.111, -3.61, 39.901]], "species": ["Au", "Au", "Ta", "Ta", "Ta", "Ta", "Ta", "Ta", "Ta", "Ta", "Ta", "Ta", "Au", "Au", "H", "H", "H", "H", "H", "H", "H", "H", "H", "H", "H", "H", "C", "C", "C", "C", "C", "C", "C", "C", "C", "C", "C", "C", "C", "C", "C", "C", "C", "C", "C", "C", "C", "C", "C", "C", "C", "C", "C", "C", "C", "C", "C", "C", "C", "C", "C", "C", "C", "C", "C", "C", "C", "C", "C", "C", "C", "C", "C", "C", "C", "C", "C", "C", "C", "C", "C", "C", "C", "C", "C", "C", "C", "C", "C", "C", "C", "C", "C", "C", "C", "C", "C", "C", "C", "C", "C", "C", "C", "C", "C", "C", "C", "C", "C", "C", "C", "C", "C", "C", "C", "C", "C", "C", "C", "C", "C", "C", "C", "C", "C", "C", "C", "C", "C", "C", "C", "C", "C", "C", "C", "C", "C", "C", "C", "C", "C", "C", "C", "C", "C", "C", "C", "C", "C", "C", "C", "C", "C", "C", "C", "C", "C", "C", "C", "C", "C", "C", "C", "C", "C", "C", "C", "C", "C", "C", "C", "C", "C", "C", "C", "C", "C", "C", "C", "C", "C", "C", "C", "C", "C", "C", "C", "C", "C", "C", "C", "C", "C", "C", "H", "H", "H", "H", "H", "H", "H", "H", "H", "H", "H", "H", "Au", "Au", "Ta", "Ta", "Ta", "Ta", "Ta", "Ta", "Ta", "Ta", "Ta", "Ta", "Au", "Au", "Ta", "Ta", "Ta", "Ta", "Au", "Au", "Ta", "Ta", "Ta", "Ta", "Ta", "Ta", "Ta", "Ta", "Au", "Au", "Ta", "Ta", "Ta", "Ta", "Au", "Au", "Ta", "Ta", "Ta", "Ta"], "cartesian_positions_angstrom": [[3.229, 7.598, -14.763], [3.202, 2.258, -14.759], [4.456, 4.912, -14.671], [4.455, 10.286, -14.669], [1.975, 10.253, -14.67], [1.976, 4.944, -14.672], [0.69, 2.257, -13.15], [0.705, 7.6, -13.154], [3.218, 8.927, -12.286], [3.218, 6.271, -12.288], [3.213, 3.586, -12.284], [3.213, 0.93, -12.282], [0.698, 4.93, -12.061], [0.698, 10.268, -12.058], [5.042, 10.115, -9.076], [1.251, 5.018, -9.084], [3.783, 5.019, -9.083], [3.783, 8.579, -9.077], [5.037, 6.546, -9.083], [3.784, 1.462, -9.086], [2.511, 6.544, -9.078], [2.505, 2.988, -9.087], [1.252, 8.58, -9.078], [2.506, 10.115, -9.074], [1.25, 1.464, -9.087], [5.046, 2.988, -9.086], [1.257, 4.433, -8.163], [3.777, 7.987, -8.155], [3.777, 4.428, -8.162], [5.036, 0.02, -8.155], [5.036, 7.135, -8.163], [2.514, 3.58, -8.165], [1.256, 7.992, -8.158], [3.777, 0.871, -8.164], [2.515, 7.14, -8.159], [1.255, 0.878, -8.166], [5.037, 3.576, -8.165], [2.514, 0.025, -8.154], [3.777, 8.903, -6.926], [5.035, 6.227, -6.93], [1.259, 5.344, -6.932], [2.518, 2.668, -6.935], [2.52, 6.227, -6.929], [3.778, 5.341, -6.932], [3.776, 1.784, -6.93], [1.259, 1.785, -6.93], [5.036, 9.789, -6.928], [5.035, 2.667, -6.933], [1.26, 8.906, -6.929], [2.519, 9.79, -6.926], [3.78, 8.01, -5.664], [2.519, 3.559, -5.669], [5.038, 7.117, -5.665], [1.26, 4.451, -5.67], [3.779, 4.449, -5.669], [3.779, 0.892, -5.665], [2.52, 0.004, -5.666], [5.038, 3.559, -5.668], [1.261, 0.895, -5.665], [2.521, 7.119, -5.666], [1.261, 8.01, -5.668], [5.038, 0.0, -5.666], [2.518, 2.672, -4.408], [5.036, 2.672, -4.408], [5.039, 6.229, -4.405], [2.52, 9.792, -4.409], [3.778, 8.902, -4.407], [3.778, 5.338, -4.41], [5.038, 9.793, -4.407], [3.777, 1.782, -4.406], [1.259, 1.782, -4.406], [1.261, 8.9, -4.409], [1.261, 5.337, -4.409], [2.519, 6.23, -4.406], [0.0, 7.121, -3.147], [3.777, 4.451, -3.147], [0.0, 0.0, -3.147], [3.777, 8.011, -3.147], [0.0, 3.561, -3.147], [3.777, 0.89, -3.147], [2.518, 7.121, -3.147], [1.259, 4.451, -3.147], [2.518, 0.0, -3.147], [1.259, 8.011, -3.147], [2.518, 3.561, -3.147], [1.259, 0.89, -3.147], [1.259, 8.902, -1.888], [0.0, 6.231, -1.888], [1.259, 1.78, -1.888], [0.0, 9.792, -1.888], [1.259, 5.341, -1.888], [0.0, 2.67, -1.888], [3.777, 8.902, -1.888], [2.518, 6.231, -1.888], [3.777, 1.78, -1.888], [2.518, 9.792, -1.888], [3.777, 5.341, -1.888], [2.518, 2.67, -1.888], [2.518, 0.0, -0.629], [1.259, 8.011, -0.629], [2.518, 3.561, -0.629], [1.259, 0.89, -0.629], [2.518, 7.121, -0.629], [1.259, 4.451, -0.629], [0.0, 0.0, -0.629], [3.777, 8.011, -0.629], [0.0, 3.561, -0.629], [3.777, 0.89, -0.629], [0.0, 7.121, -0.629], [3.777, 4.451, -0.629], [3.777, 1.78, 0.629], [2.518, 9.792, 0.629], [3.777, 5.341, 0.629], [2.518, 2.67, 0.629], [3.777, 8.902, 0.629], [2.518, 6.231, 0.629], [1.259, 1.78, 0.629], [0.0, 9.792, 0.629], [1.259, 5.341, 0.629], [0.0, 2.67, 0.629], [1.259, 8.902, 0.629], [0.0, 6.231, 0.629], [0.0, 3.561, 1.888], [3.777, 0.89, 1.888], [0.0, 7.121, 1.888], [3.777, 4.451, 1.888], [0.0, 0.0, 1.888], [3.777, 8.011, 1.888], [2.518, 3.561, 1.888], [1.259, 0.89, 1.888], [2.518, 7.121, 1.888], [1.259, 4.451, 1.888], [2.518, 0.0, 1.888], [1.259, 8.011, 1.888], [1.259, 5.341, 3.147], [0.0, 2.67, 3.147], [1.259, 8.902, 3.147], [0.0, 6.231, 3.147], [1.259, 1.78, 3.147], [0.0, 9.792, 3.147], [3.777, 5.341, 3.147], [2.518, 2.67, 3.147], [3.777, 8.902, 3.147], [2.518, 6.231, 3.147], [3.777, 1.78, 3.147], [2.518, 9.792, 3.147], [2.519, 7.121, 4.407], [0.002, 7.122, 4.409], [2.52, 0.002, 4.406], [1.261, 8.013, 4.409], [2.518, 3.56, 4.409], [1.259, 4.45, 4.408], [3.778, 8.012, 4.407], [3.78, 0.891, 4.407], [3.778, 4.449, 4.406], [5.039, 0.002, 4.406], [1.261, 0.893, 4.407], [5.037, 3.559, 4.409], [3.776, 8.904, 5.665], [1.26, 8.903, 5.667], [2.518, 6.23, 5.666], [2.518, 9.795, 5.665], [5.036, 6.23, 5.666], [3.778, 1.781, 5.666], [3.778, 5.339, 5.666], [1.258, 5.339, 5.668], [5.036, 2.672, 5.669], [-0.0, 9.794, 5.664], [1.259, 1.78, 5.667], [2.519, 2.67, 5.668], [3.781, 8.01, 6.928], [1.262, 8.009, 6.927], [2.522, 7.127, 6.927], [5.037, 0.005, 6.927], [3.78, 0.89, 6.93], [0.003, 7.126, 6.927], [1.262, 4.447, 6.93], [2.52, 0.006, 6.927], [3.778, 4.448, 6.931], [2.519, 3.564, 6.931], [1.261, 0.888, 6.931], [5.038, 3.565, 6.932], [3.777, 1.803, 8.161], [1.263, 8.924, 8.157], [3.782, 5.361, 8.163], [2.521, 6.211, 8.155], [3.78, 8.925, 8.158], [1.264, 5.358, 8.162], [2.52, 9.779, 8.161], [0.004, 9.776, 8.159], [5.043, 6.212, 8.156], [5.039, 2.652, 8.163], [2.516, 2.654, 8.164], [1.261, 1.798, 8.161], [1.266, 8.336, 9.077], [3.78, 4.769, 9.084], [2.514, 10.368, 9.08], [3.77, 1.21, 9.079], [1.266, 4.772, 9.082], [0.011, 10.368, 9.079], [3.775, 8.332, 9.078], [2.515, 3.241, 9.084], [5.04, 3.243, 9.083], [2.516, 6.798, 9.075], [5.05, 6.805, 9.074], [1.265, 1.211, 9.081], [1.809, 1.314, 12.181], [1.809, 6.657, 12.186], [4.326, 2.658, 12.413], [4.326, 5.313, 12.413], [4.328, 7.998, 12.419], [4.328, 10.654, 12.417], [1.812, 9.328, 13.283], [1.806, 3.984, 13.279], [0.532, 6.648, 14.802], [3.086, 1.308, 14.799], [0.532, 1.321, 14.8], [3.087, 6.661, 14.802], [4.322, 3.984, 14.891], [4.332, 9.325, 14.895], [1.812, 9.328, 16.083], [1.807, 3.99, 16.081], [4.328, 10.661, 17.414], [4.327, 5.32, 17.412], [1.81, 6.659, 17.42], [1.81, 1.318, 17.416], [4.328, 7.996, 17.418], [4.327, 2.655, 17.415], [1.808, 9.331, 18.68], [1.811, 3.986, 18.679], [0.547, 6.664, 20.017], [0.547, 1.314, 20.016], [3.07, 6.655, 20.02], [3.07, 1.324, 20.018], [4.324, 9.331, 20.019], [4.33, 3.99, 20.016], [1.808, 9.327, 21.356], [1.81, 3.991, 21.355], [4.324, 10.662, 22.622], [4.328, 5.322, 22.62], [1.808, 6.659, 22.618], [1.808, 1.318, 22.614], [4.324, 7.997, 22.621], [4.329, 2.656, 22.618], [1.803, 9.332, 23.953], [1.815, 3.987, 23.951]]}}], "notes_on_the_results": {"notes": ["at hole barriers under 0.59 eV the Fermi level is inside r²SCAN's own valence band, whose holes may hold the barrier up", "the search could add or remove atoms at the chemical potentials given, as if from a reservoir, and the interface energy includes what that gained; had the two crystals been their only source, with pure elements left over, the same cells would give 1.35 J/m², or less if those elements reacted in turn"]}, "run_times": ["structure search with the learned potential PET-MAD, 3 runs (170 to 246 atoms): 1,659 to 1,902 s each on 16 vCPUs (AMD EPYC).", "r²SCAN relaxation in our DFT code, 3 runs (170 to 246 atoms): 190 to 2,269 s each on 16 vCPUs (AMD EPYC, Intel Xeon).", "r²SCAN single point in our DFT code, 3 runs (170 to 246 atoms): 636 to 2,483 s each on 16 vCPUs (AMD EPYC, Intel Xeon)."]}